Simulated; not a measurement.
{"formula": "Hg2CdS3", "space_group": "Cc", "property": "Seebeck coefficient against doping and temperature", "of": {"carriers": "electrons"}, "method": {"name": "Boltzmann equation at a constant relaxation time, on r²SCAN's bands with spin–orbit coupling and without rVV10", "program": "The DFT code and BoltzTraP2 26.3.1", "known_error": "In our tests on 18 doped crystals with gaps under 1 eV in r²SCAN, it missed 76 measured coefficients by 24 μV/K in the median, and nine in ten by under 100."}, "notes": ["BoltzTraP2 interpolated the bands from 414 k-points that symmetry leaves distinct, and misses further points near the edges by about 2 meV.", "The undoped values hang on the gap, and the coefficient above all on the assumption that electrons and holes have the same relaxation time. At 300 K they hold only for a perfect crystal, since a real one's defects can outnumber so few carriers.", "Each mass is that of one parabolic band with as many electrons and the same conductivity or Seebeck coefficient. Those are of the electrons alone, and count the undoped crystal's own among them.", "The values without an axis are for grains of all orientations side by side. In so low a symmetry the axes are the conductivity's principal ones, which are found anew at each doping and temperature.", "While one sign of carrier conducts, the coefficient depends on how the relaxation time changes with energy, and not on its length. The second set of values has scattering in proportion to the density of states, which in doped crystals missed measurements by more, nearly always falling short, and sometimes had the wrong sign.", "Doping only moves the Fermi level in the static crystal's bands, which is crude at 10²¹ per cm³. Phonon drag and polarons are left out, and whether the crystal can be so doped or so heated isn't calculated."], "caution": "Some of these results are doubtful; see the notes after them.", "values": {"net_doping_per_cm3": [1e+18, 1e+19, 1e+20, 1e+21], "seebeck_coefficient_microvolt_per_K": {"300 K": [-146, -50, null, null], "600 K": [-213, -100, null, null], "900 K": [-146, -137, null, null]}, "seebeck_coefficient_with_scattering_by_density_of_states_microvolt_per_K": {"300 K": [-87, -10, null, null], "600 K": [-151, -32, null, null], "900 K": [-129, -59, null, null]}, "seebeck_coefficient_by_axis_microvolt_per_K": {"best conducting": {"300 K": [-146, -50, null, null], "600 K": [-213, -100, null, null], "900 K": [-146, -137, null, null]}, "second": {"300 K": [-146, -50, null, null], "600 K": [-213, -100, null, null], "900 K": [-145, -137, null, null]}, "third": {"300 K": [-146, -50, null, null], "600 K": [-213, -100, null, null], "900 K": [-146, -137, null, null]}}, "conductivity_over_relaxation_time_1e18_per_ohm_m_s": {"300 K": [0.39, 2.6, null, null], "600 K": [0.38, 2.4, null, null], "900 K": [0.9, 2.3, null, null]}, "conductivity_over_relaxation_time_by_axis_1e18_per_ohm_m_s": {"best conducting": {"300 K": [0.39, 2.6, null, null], "600 K": [0.38, 2.4, null, null], "900 K": [0.91, 2.3, null, null]}, "second": {"300 K": [0.39, 2.6, null, null], "600 K": [0.38, 2.4, null, null], "900 K": [0.9, 2.3, null, null]}, "third": {"300 K": [0.39, 2.6, null, null], "600 K": [0.38, 2.4, null, null], "900 K": [0.9, 2.3, null, null]}}, "undoped_seebeck_coefficient_microvolt_per_K": {"300 K": -459, "600 K": -206, "900 K": -132}, "undoped_seebeck_coefficient_with_scattering_by_density_of_states_microvolt_per_K": {"300 K": -499, "600 K": -221, "900 K": -140}, "undoped_seebeck_coefficient_by_axis_microvolt_per_K": {"best conducting": {"300 K": -458, "600 K": -206, "900 K": -132}, "second": {"300 K": -460, "600 K": -206, "900 K": -131}, "third": {"300 K": -460, "600 K": -207, "900 K": -133}}, "undoped_conductivity_over_relaxation_time_1e18_per_ohm_m_s": {"300 K": 0.0025, "600 K": 0.17, "900 K": 0.8}, "undoped_conductivity_over_relaxation_time_by_axis_1e18_per_ohm_m_s": {"best conducting": {"300 K": 0.0025, "600 K": 0.17, "900 K": 0.81}, "second": {"300 K": 0.0025, "600 K": 0.17, "900 K": 0.8}, "third": {"300 K": 0.0025, "600 K": 0.17, "900 K": 0.8}}, "undoped_carriers_of_each_sign_per_cm3": {"300 K": 5300000000000000.0, "600 K": 4.6e+17, "900 K": 2.8e+18}, "fermi_level_above_the_conduction_band_bottom_eV": {"300 K": [0.05, 0.21, null, null], "600 K": [0.01, 0.2, null, null], "900 K": [0.04, 0.17, null, null]}, "conductivity_mass_in_electron_masses": {"300 K": [0.072, 0.11, null, null], "600 K": [0.087, 0.12, null, null], "900 K": [0.11, 0.13, null, null]}, "seebeck_mass_in_electron_masses": {"300 K": [0.059, 0.079, null, null], "600 K": [0.067, 0.083, null, null], "900 K": [0.08, 0.09, null, null]}, "highest_power_factor_over_relaxation_time_1e10_W_per_m_K2_s": {"300 K": 0.84, "600 K": 2.4, "900 K": 4.7}, "doping_at_that_power_factor_per_cm3": {"300 K": 1e+18, "600 K": 7e+18, "900 K": 3e+19}, "seebeck_coefficient_at_that_power_factor_microvolt_per_K": {"300 K": -132, "600 K": -118, "900 K": -94}, "with_a_coefficient_of_at_least_100_microvolt_per_K": {"highest_power_factor_over_relaxation_time_1e10_W_per_m_K2_s": {"900 K": 4.7}, "doping_at_that_power_factor_per_cm3": {"900 K": 3e+19}, "seebeck_coefficient_at_that_power_factor_microvolt_per_K": {"900 K": -101}}, "gap_of_these_bands_eV": 0.33}, "structure": {"cell": {"a": 7.2, "b": 12.468, "c": 7.207, "beta": 109.52}, "sites": [["Hg", "4a", 0.0004, 0.0831, -0.0008], ["Hg", "4a", 0, 0.2507, 0.5], ["Cd", "4a", 0.4993, 0.0834, 0.4988], ["S", "4a", 0.3727, 0.4163, 0.1234], ["S", "4a", 0.3766, 0.0818, 0.1264], ["S", "4a", 0.3762, 0.249, 0.624]], "relaxed_in": "r²SCAN+rVV10", "starting_structure": "a calculated one from the Alexandria database"}, "ground_state": {"method": "r²SCAN+rVV10", "program": "dft", "energy_above_hull_meV_per_atom": 32, "magnetic_order": "none"}, "notes_on_the_results": {"notes": ["The undoped crystal's own electrons and holes change the coefficient by 10 μV/K or more up to 10¹⁸ per cm³ at 600 K and up to 10¹⁸ at 900 K, and the second set's often at heavier doping and lower temperature too. Those values hang on the gap, and on giving electrons and holes the same relaxation time. r²SCAN usually makes a gap too narrow. HSE06 gives these bands a gap of 0.94 eV.", "The bands have a gap of 0.33 eV, against a gap of 0.37 eV without spin–orbit coupling.", "Within 0.3 eV of their bottom, the conduction bands have minima at Γ (one valley).", "A null Seebeck coefficient at one doping is where the Fermi level would lie over 0.5 eV beyond the gap, which wasn't calculated.", "The highest power factor is sought among the dopings of 10¹⁷ to 10²¹ per cm³ that give the coefficient the carriers' own sign, and leave the Fermi level within 0.5 eV of the gap. At 900 K its coefficient is under 100 μV/K in size, so the carriers' own conduction of heat would leave a poor thermoelectric.", "The remaining notes are on the crystal's structure and ground state.", "In r²SCAN+rVV10, a gap as narrow as this crystal's is often half the real one, or less."]}, "run_times": {"this_property": ["r²SCAN single point, 2 runs (12 atoms): 30 s (32 k-points) and 79 s (135 k-points) on 4 vCPUs (Intel Xeon).", "r²SCAN single point with band energies (12 atoms, 84 k-points, bands at 150 k-points): 23 s on 16 vCPUs (AMD EPYC).", "r²SCAN single point with band energies (12 atoms, 84 k-points, bands at 5 k-points): 57 s on 4 vCPUs (Intel Xeon).", "r²SCAN+SOC single point with band energies, 4 runs (12 atoms, 4×4×4 k-mesh): from 41 s (bands at 46 k-points) to 2.2 min (bands at 158 k-points) on 16 vCPUs, summing to 6.3 min.", "BoltzTraP2, band interpolation and Boltzmann transport (12 atoms, 14 bands, 414 irreducible k-points): 20 s on 4 vCPUs (Intel Xeon).", "BoltzTraP2, band interpolation and search for valleys (12 atoms, 14 bands, 414 irreducible k-points): 14 s on 4 vCPUs (Intel Xeon).", "Together these used 2.0 vCPU-hours."]}}